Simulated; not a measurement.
{"formula": "V4GeC2As", "space_group": "P-6m2", "property": "plasma frequency and Fermi velocity", "method": {"name": "r²SCAN", "program": "The DFT code and BoltzTraP2 26.3.1", "known_error": "In our tests on 28 metals, its plasma frequencies missed the measured ones by 13% in the median and were mostly too high, most of all in the magnets Fe and FeSn, at 1.7 and 2.6 times the measured."}, "notes": ["BoltzTraP2 interpolated the bands from 192 irreducible k-points. The sums over the Fermi surface are at 300 K, without spin–orbit coupling. The plasma frequency is Drude's, unscreened. All electrons are taken to have one mean free path λ, which isn't calculated. Correlations that make electrons heavier are left out."], "structure": {"cell": {"a": 3.054, "c": 11.658}, "sites": [["V", "2g", 0, 0, 0.3454], ["V", "2h", "1/3", "2/3", 0.1656], ["Ge", "1a", 0, 0, 0], ["C", "2i", "2/3", "1/3", 0.2541], ["As", "1d", "1/3", "2/3", 0.5]], "relaxed_in": "r²SCAN", "starting_structure": "a calculated one from the Open Quantum Materials Database"}, "values": {"plasma_frequency_eV": 3.9, "rms_fermi_velocity_1e5_m_per_s": 3.06, "resistivity_times_mean_free_path_1e-16_ohm_m2": 11.9, "lowest_plasma_frequency_eV": 3.52, "highest_plasma_frequency_eV": 4.07, "resistivity_times_mean_free_path_along_best_axis_1e-16_ohm_m2": 10.8, "resistivity_times_mean_free_path_along_worst_axis_1e-16_ohm_m2": 15.0}, "ground_state": {"method": "r²SCAN", "program": "dft", "energy_above_hull_meV_per_atom": 22, "magnetic_order": "none"}, "notes_on_the_results": {"notes": ["The plasma frequency is 4.07 eV in the ab plane and 3.52 along c, with a root mean square of 3.90. On their own k-mesh, these sums have 0.73 states per eV and atom at the Fermi level.", "The resistivity times λ is 10.8 × 10⁻¹⁶ Ω m² in the ab plane and 15.0 along c, with a harmonic mean of 11.9."]}, "run_times": {"this_property": ["r²SCAN single point with band energies, 2 runs (8 atoms, 676 k-points): 18 s (bands at 81 k-points) and 29 s (bands at 192 k-points) on 4 vCPUs (AMD EPYC).", "r²SCAN single point with band energies (8 atoms, 676 k-points, bands at 320 k-points): 12 s on 16 vCPUs (AMD EPYC).", "BoltzTraP2, band interpolation and Boltzmann transport, 2 runs (8 atoms, 6 bands): 5 s (81 irreducible k-points) and 5 s (192 irreducible k-points) on 4 vCPUs (AMD EPYC).", "Together these used 7.0 vCPU-minutes."]}}